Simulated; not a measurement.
{"formula": "Tl2RhF8", "space_group": "C2/m", "property": "optical response and colour of a metal", "method": {"name": "r²SCAN", "program": "dft", "known_error": "In our tests on 21 metals, its reflectance near 633 nm missed the measured one by 4 percentage points in the median, but by 19 to 28 in copper, TiN and AuAl₂, and in an earlier test by 38 in VN."}, "notes": ["The spectrum is that of independent particles, without local fields or spin–orbit coupling. The free electrons' damping isn't calculated, but taken as 0.1 eV. The transitions between bands are smeared by 0.1 eV, and their lifetimes, which would smooth peaks and dips, are left out.", "A reflectance is a flat surface's at normal incidence, and the colour is that of its mirror reflection in daylight. They and ε are means over polarisations. The film is free-standing and has that mean ε, and the sunlight is AM1.5G. The sphere is far smaller than the wavelength, and a value for a range is a mean over photon energy. The dip is the lowest clear local minimum from 390 to 750 nm, and its place is only rough.", "Correlation, which makes the electrons of a narrow d band heavier, is left out, so the real plasma energies are probably lower.", "The lowest plasmon is taken as the first energy at which ε₁ rises through zero with an ε₂ under 2, or under 5 if that zero is sharp."], "caution": "The crystal's structure or ground state is in some doubt; see the notes after the results.", "structure": {"cell": {"a": 9.56, "b": 7.289, "c": 4.619, "beta": 109.17}, "sites": [["Tl", "4i", 0.3346, 0, 0.6368], ["Rh", "2a", 0, 0, 0], ["F", "4i", 0.1207, 0, 0.7307], ["F", "4i", 0.4143, 0, 0.1966], ["F", "8j", 0.1438, 0.1806, 0.251]], "relaxed_in": "r²SCAN", "starting_structure": "a calculated one from the Alexandria database"}, "values": {"unscreened_plasma_energy_of_free_electrons_eV": 1.87, "least_unscreened_plasma_energy_over_polarisations_eV": 1.55, "polarisation_of_plasmon_and_onset": "in the direction in which the crystal conducts best", "lowest_plasmon_eV": null, "interband_onset_eV": 0.38, "reflectance_percent": {"450 nm": 11, "550 nm": 15, "633 nm": 15, "650 nm": 15}, "permittivity_at_633_nm": {"ε1": 2.8, "ε2": 3.1}, "dip_in_reflectance": {"wavelength_nm": 410, "reflectance_percent": 3}, "interband_ε2": {"0.5 eV": 8.2, "0.75 eV": 3.3, "1 eV": 2.7, "1.25 eV": 2.2, "1.5 eV": 2.0, "2 eV": 3.1, "3 eV": 0.59, "5 eV": 1.6}, "colour_CIELAB": {"L*": 46, "a*": -5, "b*": 11, "C*": 12}, "sunlight_absorbed_by_an_opaque_piece_percent": 81, "daylight_through_a_10_nm_film_percent": 75, "width_of_hyperbolic_range_eV": 0.0, "absorption_of_a_small_sphere_in_water_um2_per_um3": {"400 to 700 nm": 15, "700 to 1350 nm": 10}, "mean_interband_ε2_from_800_to_2500_nm": 3.4}, "ground_state": {"method": "r²SCAN", "program": "dft", "energy_above_hull_meV_per_atom": 70, "magnetic_order": "none"}, "notes_on_the_results": {"notes": ["The free electrons' plasma energy is 1.87 eV (2.4 nearly perpendicular to the ab plane, 1.6 at 6° from a and 1.5 along b). The plasmon is given for light polarised in the direction in which the crystal conducts best. That polarisation's ε₁ first rises through zero at 1.03 eV, but with an ε₂ of 2.5 that is too damped to count as a plasmon. With such a loss a zero counts only if its width is under a fifth of its energy, and this one's width is 0.76 eV. That polarisation has no plasmon up to 24 eV.", "Up to 8 eV, the mean ε₂ of the transitions between bands has local peaks of 8.7 at 0.6 eV, 3.1 at 2.0 eV and 4.1 at 6.5 eV. For light polarised in the direction in which the crystal conducts best, the ε₂ of the transitions between bands first reaches 1 at 0.38 eV.", "At 633 nm, by axis, ε is 1.9 + 2.3i at 13° from c, 2.4 + 1.8i along b and 4.1 + 5.2i at 32° from a. Depending on the polarisation, the reflectance runs from 10 to 24%, a contrast of 14 points.", "Between 0.5 and 5 eV, a small sphere of it in water absorbs with its most prominent peak at 0.80 eV, where its cross-section for each volume is 25 μm² per μm³ and ε is −2.6 + 2.2i for the polarisation that absorbs most. The sphere's plasmon needs ε₁ near −3.5 and a small ε₂.", "From 7.73 eV to 8 eV, the highest that is looked at, ε₁ is negative for one polarisation and positive for another, and that is the widest of several such stretches. But to count as hyperbolic it has to be larger in size than ε₂ in both, and no such range is 0.05 eV wide. Within that stretch it comes nearest at 7.99 eV, where ε is −0.68 + 2.2i nearly perpendicular to the bc plane and 0.81 + 1.2i at 9° from c.", "The remaining notes are on the crystal's structure and ground state.", "In our runs, under 1% of the halogen-rich crystals that began from a measured structure were metals without moments. So the real crystal may distort, split its valences or take moments, and have a gap, though HSE06 seldom opened one in such a metal's own structure."]}, "run_times": {"this_property": ["r²SCAN single point with independent-particle optics (11 atoms, 384 k-points, 192-point k-mesh for the optics, 103 bands, k·p interpolation between the k-points): 30 s on 16 vCPUs (Intel Xeon)."]}}